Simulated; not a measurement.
{"formula": "SrTeO4", "space_group": "Pbcn", "property": "point defect", "of": {"defect": "F on O's site", "site": ["O", "8d", 0.2143, 0.3333, 0.1314]}, "method": {"name": "r²SCAN supercell at one k-point, searched from several starting structures in PBEsol, corrected for its size, and set against HSE06's band edges", "program": "VASP 6.6.1, with our DFT code for the band edges and the permittivity, and pydefect 0.10.1 for the correction", "known_error": "Twenty donors' levels were 0.15 eV from measured ones on average, but the seven deeper than 0.1 eV were 0.4 off and the worst 1.4; formation energies were 0.5 eV off for Schottky and Frenkel pairs, nearly all in halides, and a like calculation of neutral oxygen vacancies was 0.8 eV off."}, "notes": ["Charges from +1 to −1 were calculated, in a supercell of 96 atoms whose images lie 11.2 Å apart. There, at one mean-value k-point, away from Γ, VASP relaxed eleven defect structures with PBEsol, and then, with r²SCAN, the best at each charge that the defect held. A relaxation stops, often at its first step in the second functional, once it is predicted to gain under 4 meV more in the first or 8 meV in the second, and that gain is counted. One that runs out of steps may have up to 50 meV left. The size correction (after Kumagai and Oba) uses a static permittivity of 7.2 to 12.7 by axis. Of two sites it is on the one that is lowest at a charge of +1, by 0.74 eV in PBEsol. Its other charges were started only there, and on another site its levels may differ.", "The remaining notes are on the crystal's structure and ground state.", "The gap in r²SCAN is typically 20 to 30% too narrow, by our tests."], "caution": "Some of these results are doubtful; see the notes after them.", "values": {"host_band_gap_eV": 4.32, "stable_charges": [1, -1], "transition_levels": [{"charges": "+1/-1", "above_valence_band_eV": 2.91, "below_conduction_band_eV": 1.41}], "formation_energy_with_fermi_level_at_valence_band_top_eV": {"+1": -1.74, "0": 1.45, "-1": 4.09}, "formation_energy_with_fermi_level_in_mid_gap_eV": 0.42, "growth_for_these_energies": {"favours_the_defect": "most", "chemical_potentials_from_elements_at_0_K_eV": {"F": -3.24, "O": -1.1}, "in_equilibrium_with": ["solid SrF₂ from the Materials Project", "solid SrTe₃O₈ from the Materials Project"]}, "capture_of_a_carrier": {"charge_before": -1, "captures": "hole", "zero_phonon_line_eV": 2.63, "relaxation_energy_eV": 1.29, "mean_phonon_energy_meV": 47, "huang_rhys_factor": 27.5, "classical_barrier_to_nonradiative_capture_eV": 0.35, "emission_peak_if_radiative_eV": 1.35, "emission_width_at_300_K_eV": 0.68}}, "structure": {"cell": {"a": 5.6, "b": 13.15, "c": 5.03}, "sites": [["Sr", "4c", 0, 0.1664, 0.25], ["Te", "4c", 0, 0.4302, 0.25], ["O", "8d", 0.1874, 0.4577, 0.5724], ["O", "8d", 0.2143, 0.3333, 0.1314]], "relaxed_in": "r²SCAN", "starting_structure": "a measured one from the Crystallography Open Database"}, "ground_state": {"method": "r²SCAN", "program": "our DFT code", "energy_above_hull_meV_per_atom": 0, "magnetic_order": "none"}, "notes_on_the_results": {"notes": ["Aligned by the mean electrostatic potential, HSE06's valence-band top lies 0.85 eV below r²SCAN's, and its conduction-band bottom 0.35 eV above r²SCAN's, whose gap is 3.12 eV with the supercell's settings. These values leave out spin–orbit coupling, which hardly changes the ground state's gap. Unless it is said below, a deep level stays put while those edges move, so its depth changes by that edge's shift.", "The level (+1/−1) takes more than one electron at once (negative U), and there the charge 0 lies 0.28 eV higher.", "At a charge of +1, it has 1 Te at 1.99 Å and 2 Sr at 2.61 to 2.71 Å, where O had 1 Te at 1.85 Å and 2 Sr at 2.50 to 2.57 Å. At a charge of −1, it has 2 Sr at 2.37 to 2.40 Å and 1 Te at 2.62 Å, where O had 1 Te at 1.85 Å and 2 Sr at 2.50 to 2.57 Å, and lies 0.8 Å off the site.", "At a charge of −1 the defect can capture a hole from the valence-band top, which frees 2.63 eV. The atoms then move, by 4.4 amu^½ Å in mass-weighted distance, and give 1.29 eV to phonons, so the emission peaks at 1.35 eV. Of that relaxation, 0.34 eV is the correction for the cell's size, mostly for the ions' polarisation beyond it. The motion and its forces are only those within the cell. By the forces that set off that motion, the phonons' mean energy is 47 meV, and so the Huang–Rhys factor is 27. That makes the band 0.58 eV wide at half its height in the cold, and 0.68 eV at 300 K. The two states' parabolas cross 0.35 eV up, which is the classical barrier to capture without light. Any error in HSE06's gap passes into these energies. This capture is at the level (0/−1), 2.63 eV above the valence-band top and 1.69 eV below the conduction-band bottom. That isn't among the levels above, since the state at a charge of 0 misses being stable by 0.28 eV where it comes nearest. In that state, with one unpaired electron and 83% of the atoms' spin on one Te and four O, it has 1 Te at 2.26 Å and 2 Sr at 2.48 to 2.51 Å, where O had 1 Te at 1.85 Å and 2 Sr at 2.50 to 2.57 Å, and lies 0.3 Å off the site. Stiff modes rule the phonons' mean energy, so the Huang–Rhys factor is a lower bound. The hole is taken from its band's edge, though by this method it first traps itself in this crystal, by 1.05 eV, which would lower the zero-phonon line by as much. In our tests in GaN, this method's emission peaks were 0.15 to 0.9 eV too low.", "F₂ and O₂ are taken as no richer than at 1000 K and 1 bar, and all else is at 0 K. With the Fermi level less than 1.74 eV above the valence-band top, or less than 0.23 eV below the conduction-band bottom, its energy is below zero, so it would form until it had pushed the Fermi level back.", "Only the nearest neighbours are listed, so longer bonds may be left out. HSE06 often makes so wide a gap too narrow, by a few tenths of an eV or, in the widest, by over 2 eV, so levels may lie further from one edge or both than is given, and one just inside the true gap may be missed. The edges' error also passes into the formation energies of charged states, and of those with a shallow or localised carrier."]}, "run_times": {"this_property": ["Our DFT code, r²SCAN single point (24 atoms, 24 k-points): 13 s on 4 vCPUs (Intel Xeon 6975P-C).", "Our DFT code, HSE06 single point with band energies (24 atoms, 18 k-points, bands at 1 k-point): 83 s on 16 vCPUs (AMD EPYC).", "Our DFT code, r²SCAN single point with band energies (24 atoms, 64 k-points, bands at 4 k-points): 21 s on 4 vCPUs (AMD EPYC).", "Our DFT code, r²SCAN DFPT Γ-point phonons, permittivity and Born charges with their ground state (24 atoms, 24 k-points, further k-points of its own for the field's response): 5.6 min on 4 vCPUs (Intel Xeon Platinum 8259CL).", "pydefect, finite-size charge corrections, 11 runs: 3 to 5 s each on 4 vCPUs (AMD EPYC), summing to 37 s.", "Its runs, timed or not, include those on the perfect crystal, and any on an element, but not those behind its hull of competing phases."]}}